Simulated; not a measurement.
{"formula": "CdInAsS", "space_group": "R3m", "property": "point defect", "of": {"defect": "Cd vacancy"}, "method": {"name": "DD-RSH-CAM supercell at one k-point, with the atoms held where r²SCAN+rVV10 left them after a search in PBEsol, and corrected for its size", "program": "VASP 6.6.1, with our DFT code for the band gap and the permittivities, our DFT code for the step to the valence-band top, and pydefect 0.10.1 for the correction", "known_error": "This sort of defect wasn't checked systematically, but donors' levels deeper than 0.1 eV were 0.4 eV from measured ones on average, and anion vacancies' 0.2 eV. Any check of this hybrid's levels against measurement, here or in the notes, used r²SCAN's step from the supercell's highest filled level to the valence-band top. None was repeated with the hybrid's own step, which is used here. That step is calculated in our DFT code, and is taken to be the same in VASP."}, "notes": ["Charges from +2 to −2 were calculated, in a supercell of 48 atoms whose images lie 11.2 Å apart. There, at one mean-value k-point, away from Γ, VASP relaxed 23 defect structures with PBEsol, and then, with r²SCAN+rVV10, the best at each charge that the defect held. A relaxation stops, often at its first step in the second functional, once it is predicted to gain under 4 meV more in the first or 8 meV in the second, and that gain is counted. One that runs out of steps may have up to 50 meV left. The size correction (after Kumagai and Oba) uses a static permittivity of 11.4 to 12.4 by axis.", "At a charge of 0 or above, the vacancy's holes can bond the anions around it in many ways. So further starting structures brought those anions together, or moved one towards the empty site. The most promising new structures, if any, were also relaxed in r²SCAN+rVV10, and count where it finds them clearly lower. A still lower one isn't ruled out."], "caution": "The crystal's structure or ground state is in some doubt; see the notes after the results.", "values": {"host_band_gap_eV": 1.09, "stable_charges": [0, -1, -2], "further_charges_may_be_stable": true, "transition_levels": [{"charges": "0/-1", "above_valence_band_eV": null, "below_conduction_band_eV": null}, {"charges": "-1/-2", "above_valence_band_eV": 0.56, "below_conduction_band_eV": 0.53}]}, "structure": {"cell": {"a": 4.232, "c": 20.628}, "sites": [["Cd", "3a", 0, 0, 0], ["In", "3a", 0, 0, 0.4981], ["As", "3a", 0, 0, 0.8733], ["S", "3a", 0, 0, 0.3753]], "relaxed_in": "r²SCAN+rVV10", "starting_structure": "a calculated one, made by putting other elements into a structure from the Materials Project or the Crystallography Open Database and relaxing it with the learned potential PET-OMat"}, "ground_state": {"method": "r²SCAN+rVV10", "program": "our DFT code", "energy_above_hull_meV_per_atom": 20, "magnetic_order": "none"}, "notes_on_the_results": {"notes": ["VASP then ran DD-RSH-CAM on two of the defect's structures and on the perfect cell, with the atoms held. Those are the states that were stable in r²SCAN or might become so. The valence-band top is the perfect cell's highest level, moved by DD-RSH-CAM's own step from its k-point to the true top, and the gap of 1.1 eV is DD-RSH-CAM's by our DFT code. The step from the perfect cell's highest filled level to the valence-band top is 0.34 eV, by two DD-RSH-CAM runs in our DFT code on r²SCAN+rVV10's structures: the perfect supercell at its one k-point, and the crystal's own cell on a k-mesh. Having only one k-point shifts that level, usually downwards through the exact exchange, and counting the step from it cancels that error. DD-RSH-CAM's share of exact exchange falls from 100% at short range to 12% at long range, which is the inverse of the crystal's electronic permittivity, and is half way between at 0.4 Å.", "A hybrid can put a charge's structures and spins in another order than r²SCAN+rVV10 does, and tends to favour bonds between anions. So any other one that r²SCAN+rVV10 had relaxed was to be repeated too, if by r²SCAN+rVV10's differences of energy it would come within 0.2 eV of being stable in DD-RSH-CAM, within 0.5 eV at a charge that DD-RSH-CAM hadn't yet run, or within 0.8 eV where it has more such bonds than r²SCAN+rVV10's choice. That added one run, at a charge of +2, but that changes none of the stable states.", "As the Fermi level rises through the gap, the defect's charge goes from 0 to −1, then −2. (0/−1) isn't settled: at a charge of 0, a further hole may well be held like the one before it, but this method can't show by how much. (−1/−2) lies 0.56 eV above the valence-band top and 0.53 eV below the conduction-band bottom. It isn't known whether the defect can turn positive.", "At a charge of −2, its 3 nearest S (at first 2.59 Å away) move about 0.05 Å inwards, and its nearest As (at first 2.61 Å away) moves about 0.4 Å inwards. At a charge of −1, with one unpaired electron and 76% of the atoms' spin on one As, its 3 nearest S (at first 2.59 Å away) move about 0.1 Å inwards, and its nearest As (at first 2.61 Å away) moves about 0.15 Å outwards.", "With self-interaction taken out, the study in r²SCAN traps a hole 0.54 eV from the valence-band top, at a charge of −1. Methods can differ by half an eV or more on such a carrier, even on one structure.", "The remaining notes are on the crystal's structure and ground state.", "At its size, the gap in r²SCAN+rVV10 is typically 20 to 40% too narrow, by our tests, and can be under half the real one."]}, "run_times": {"this_property": ["Our DFT code, r²SCAN DFPT permittivity and Born charges with their ground state (4 atoms, 392 k-points, further k-points of its own for the field's response): 1.8 min on 4 vCPUs (Intel Xeon 6975P-C).", "Our DFT code, RPA@r²SCAN dielectric matrix at one q-point with its ground state (4 atoms, 4 k-points, 957 empty bands, 150 eV screening cutoff): 7 s on 16 vCPUs (AMD EPYC).", "Our DFT code, DD-RSH-CAM single point (4 atoms, 196 k-points): 33 s on 16 vCPUs (Intel Xeon).", "Our DFT code, DD-RSH-CAM's screened stand-in single point with band energies (4 atoms, 196 k-points, bands at 1 k-point): 58 s on 16 vCPUs (AMD EPYC).", "Our DFT code, r²SCAN single point, 2 runs (4 atoms): 3 s (108 k-points) and 4 s (392 k-points) on 4 vCPUs.", "Our DFT code, r²SCAN single point with band energies, 4 runs (4 atoms, 242 k-points): from 5 s (bands at 19 k-points) to 9 s (bands at 150 k-points) on 4 vCPUs (Intel Xeon), summing to 28 s.", "Our DFT code, HSE06 single point with band energies (4 atoms, 196 k-points, bands at 1 k-point): 35 s on 16 vCPUs (AMD EPYC).", "Our DFT code, r²SCAN single point with band energies (4 atoms, 196 k-points, bands at 4 k-points): 7 s on 4 vCPUs (AMD EPYC).", "Our DFT code, r²SCAN DFPT Γ-point phonons, permittivity and Born charges with their ground state (4 atoms, 392 k-points, further k-points of its own for the field's response): 40 s on 16 vCPUs (AMD EPYC).", "pydefect, finite-size charge corrections, 25 runs: 2 to 4 s each on 4 vCPUs, summing to 56 s.", "Our DFT code, DD-RSH-CAM single point of the perfect supercell for the step to the valence-band top (48 atoms, 1 k-point): 14 s on 16 vCPUs (Intel Xeon).", "Our DFT code, DD-RSH-CAM single point with band edges for the step to the valence-band top (4 atoms, 196 k-points): 9 s on 16 vCPUs (Intel Xeon).", "Its runs, timed or not, include those on the perfect crystal, and the semilocal search for the defect's structures."]}}